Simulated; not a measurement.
{"material": "Ta₂B on diamond(111)", "family": "contacts to diamond", "design": {"semiconductor": "diamond", "face": "(111)", "contact": "Ta2B", "termination": null}, "name": "Ta₂B on diamond(111)", "semiconductor": "diamond", "semiconductor_face": "(111)", "contact": "Ta2B", "contact_structure": "relaxed from COD 1511330", "contact_space_group": "I4/mcm", "spin": "none, so any magnetic order is left out", "terminating_element": null, "segregated_element": null, "method": "Periodic cells of alternating semiconductor and contact, each with two interfaces and its own orientation of the contact, which takes the strain. The learned potential PET-MAD chose each cell's endings and arrangement. Our DFT code then relaxed all but the semiconductor's middle in r²SCAN (PAW, 480 eV). A barrier joins r²SCAN's Fermi level to the bulk's HSE06 band edges through the electrostatic potential in that middle, with spin–orbit coupling in the valence edge. It and the interface energy are means of the cell's two interfaces. The interface energy is against the bulk semiconductor and the strained contact, whose strain energy is the learned potential's, at the chemical potentials given, which are in the middle of any range that is left free, and against the pure element for any added atoms. That with no reservoir has each cell at the potentials that favour it least, of those that the two crystals allow. A relaxation has settled once its forces are under 0.12 eV/Å and the next step promises under 0.03 eV, or once they are under 0.35 eV/Å and two steps have gained under 0.03 eV.", "check_against_measurements": {"summary": "This method failed its comparison with measurements on such contacts. Against published hole barriers of 38 contacts on bare or terminated diamond, it was 0.62 eV off (root mean square), and 0.31 eV too high on average. The difference between two contacts or terminations was 0.66 eV off, which ties with the 0.67 eV of predicting none. Compounds and interface energies are unchecked. That comparison came before terminated faces were made to keep their order, and a rerun of most of those cases was no better. The calculated gap is 5.30 eV, against a measured 5.47 (as quoted by Baumann and Nemanich, Journal of Applied Physics 83, 2072, 1998). So these values are this method's, and aren't known to be a real contact's.", "properties": {}}, "notes": ["every interface is clean and at 0 K; the search lets the outer 3 to 4 Å of each crystal mix, which for a reactive metal can take up most or all of the contact, as that may be only 11 Å thick", "the search is short and can miss the lowest arrangement, and the barriers have no image lowering or band bending", "the k-mesh is shifted to leave out the zone's centre, so states at a band's very edge aren't sampled; a negative barrier means that the Fermi level lies in the band, and its size is rough", "VASP supplied the band edges' small steps from the k-mesh to the true extrema, and the spin–orbit shift"], "electron_barrier_eV": 4.11, "hole_barrier_eV": 1.19, "hse06_band_gap_eV": 5.3, "interface_energy_J_per_m2": 3.35, "interface_energy_with_no_reservoir_J_per_m2": 3.51, "values_are": "means over the cells", "cells_without_a_result": 0, "barrier_standard_error_eV": 0.1, "barrier_standard_error_is": "from the 0.14 eV by which such a contact's cells usually scatter", "chemical_potentials_against_the_elements_eV": {"C": 0.0, "Ta": -0.44, "B": -0.88}, "cells": [{"contact_face": "(110)", "contact_strains_percent": [6.6, 3.5], "area_angstrom2": 22.0, "formula": "C74B6Ta14", "electron_barrier_eV": 4.14, "hole_barrier_eV": 1.15, "interface_energy_J_per_m2": 2.75, "rough_electron_barriers_at_the_semiconductors_upper_and_lower_faces_from_the_field_in_its_middle_eV": [4.04, 4.25], "k_mesh": [6, 6, 1], "largest_force_eV_per_angstrom": 0.291, "relaxation_settled": true, "thickest_mixed_layer_angstrom": 0.0, "contact_atoms": 20, "contact_atoms_over_3.6_angstrom_from_the_semiconductors": 10, "structure_from_the_learned_potential": {"lattice_angstrom": [[5.035, 0.0, 0.0], [-2.518, 4.361, 0.0], [0.26, 0.236, 32.817]], "species": ["Ta", "Ta", "Ta", "C", "C", "C", "C", "C", "C", "C", "C", "C", "C", "C", "C", "C", "C", "C", "C", "C", "C", "C", "C", "C", "C", "C", "C", "C", "C", "C", "C", "C", "C", "C", "C", "C", "C", "C", "C", "C", "C", "C", "C", "C", "C", "C", "C", "C", "C", "C", "C", "C", "C", "C", "C", "C", "C", "C", "C", "C", "C", "C", "C", "C", "C", "C", "C", "C", "C", "C", "C", "C", "C", "C", "C", "C", "C", "Ta", "Ta", "Ta", "B", "B", "Ta", "Ta", "Ta", "Ta", "B", "B", "Ta", "Ta", "Ta", "Ta", "B", "B"], "cartesian_positions_angstrom": [[3.786, 0.234, -11.746], [1.269, 1.838, -10.555], [-1.252, 3.267, -10.381], [3.764, 1.049, -9.926], [2.493, 2.916, -8.486], [0.014, 2.912, -8.484], [1.251, 0.743, -8.495], [3.768, 0.778, -8.475], [-1.263, 3.648, -8.004], [1.252, 3.656, -7.997], [2.5, 1.478, -7.949], [-0.0, 1.476, -7.952], [1.257, 3.652, -6.426], [-1.257, 3.641, -6.423], [0.004, 1.465, -6.414], [2.51, 1.467, -6.413], [-0.0, 4.374, -5.917], [-0.002, 0.01, -5.917], [3.773, 2.193, -5.912], [1.256, 2.195, -5.909], [2.513, 0.009, -4.373], [1.257, 2.188, -4.369], [3.774, 2.191, -4.37], [2.514, 4.37, -4.371], [1.255, 0.732, -3.853], [-0.001, 2.917, -3.854], [3.772, 0.738, -3.855], [2.513, 2.917, -3.854], [1.259, 0.727, -2.313], [0.0, 2.907, -2.313], [3.777, 0.727, -2.313], [2.518, 2.907, -2.313], [2.518, 1.454, -1.799], [1.259, 3.634, -1.799], [0.0, 1.454, -1.799], [-1.259, 3.634, -1.799], [2.518, 1.454, -0.257], [1.259, 3.634, -0.257], [0.0, 1.454, -0.257], [-1.259, 3.634, -0.257], [-1.259, 2.18, 0.257], [-2.518, 4.361, 0.257], [1.259, 2.18, 0.257], [0.0, 4.361, 0.257], [-1.259, 2.18, 1.799], [-2.518, 4.361, 1.799], [1.259, 2.18, 1.799], [0.0, 4.361, 1.799], [0.0, 2.907, 2.313], [1.259, 0.727, 2.313], [2.518, 2.907, 2.313], [3.777, 0.727, 2.313], [-0.001, 2.91, 3.852], [1.258, 0.732, 3.855], [2.517, 2.912, 3.855], [3.777, 0.732, 3.852], [1.254, 3.64, 4.364], [-1.257, 3.636, 4.366], [2.519, 1.456, 4.366], [-0.001, 1.457, 4.366], [1.256, 3.643, 5.902], [0.006, 1.458, 5.907], [2.52, 1.459, 5.911], [-1.26, 3.635, 5.913], [1.264, 2.194, 6.411], [2.516, 4.363, 6.416], [2.511, 0.007, 6.43], [3.785, 2.177, 6.425], [1.261, 2.206, 7.942], [2.509, 4.359, 7.958], [2.503, 0.019, 8.0], [3.784, 2.185, 8.003], [1.223, 0.768, 8.468], [2.524, 2.909, 8.491], [0.013, 2.93, 8.485], [3.775, 0.704, 8.487], [1.062, 0.932, 9.919], [-1.01, 1.977, 10.37], [1.49, 3.373, 10.548], [1.529, 0.49, 11.788], [-0.033, 2.664, 12.44], [3.056, 2.662, 12.431], [4.056, 0.418, 13.07], [1.528, 1.969, 14.323], [-0.992, 3.383, 14.529], [4.043, 0.573, 15.763], [2.474, 2.688, 16.415], [0.574, 2.687, 16.413], [1.526, 0.448, 17.065], [-0.989, 1.985, 18.288], [1.527, 3.408, 18.5], [1.527, 0.628, 19.759], [-0.042, 2.731, 20.371], [3.094, 2.728, 20.369]]}, "structure_relaxed_in_r2scan": {"lattice_angstrom": [[5.035, 0.0, 0.0], [-2.518, 4.361, 0.0], [-0.027, 0.438, 32.839]], "species": ["Ta", "Ta", "Ta", "C", "C", "C", "C", "C", "C", "C", "C", "C", "C", "C", "C", "C", "C", "C", "C", "C", "C", "C", "C", "C", "C", "C", "C", "C", "C", "C", "C", "C", "C", "C", "C", "C", "C", "C", "C", "C", "C", "C", "C", "C", "C", "C", "C", "C", "C", "C", "C", "C", "C", "C", "C", "C", "C", "C", "C", "C", "C", "C", "C", "C", "C", "C", "C", "C", "C", "C", "C", "C", "C", "C", "C", "C", "C", "Ta", "Ta", "Ta", "B", "B", "Ta", "Ta", "Ta", "Ta", "B", "B", "Ta", "Ta", "Ta", "Ta", "B", "B"], "cartesian_positions_angstrom": [[3.751, 0.326, -11.767], [1.231, 1.832, -10.551], [-1.272, 3.298, -10.363], [3.788, 1.065, -9.932], [2.488, 2.888, -8.491], [0.026, 2.892, -8.49], [1.256, 0.723, -8.496], [3.775, 0.776, -8.471], [-1.261, 3.625, -8.003], [1.258, 3.65, -8.011], [2.506, 1.456, -7.949], [0.007, 1.458, -7.95], [1.259, 3.643, -6.433], [-1.26, 3.628, -6.426], [0.007, 1.453, -6.412], [2.51, 1.453, -6.41], [-0.001, 4.36, -5.915], [-0.001, 0.0, -5.915], [3.776, 2.178, -5.91], [1.257, 2.187, -5.906], [2.516, -0.002, -4.368], [1.259, 2.184, -4.365], [3.776, 2.182, -4.366], [2.519, 4.359, -4.369], [1.258, 0.728, -3.855], [-0.0, 2.908, -3.854], [3.776, 0.728, -3.856], [2.517, 2.908, -3.853], [1.259, 0.727, -2.313], [0.0, 2.907, -2.313], [3.777, 0.727, -2.313], [2.518, 2.907, -2.313], [2.518, 1.454, -1.799], [1.259, 3.634, -1.799], [0.0, 1.454, -1.799], [-1.259, 3.634, -1.799], [2.518, 1.454, -0.257], [1.259, 3.634, -0.257], [0.0, 1.454, -0.257], [-1.259, 3.634, -0.257], [-1.259, 2.18, 0.257], [-2.518, 4.361, 0.257], [1.259, 2.18, 0.257], [0.0, 4.361, 0.257], [-1.259, 2.18, 1.799], [-2.518, 4.361, 1.799], [1.259, 2.18, 1.799], [0.0, 4.361, 1.799], [0.0, 2.907, 2.313], [1.259, 0.727, 2.313], [2.518, 2.907, 2.313], [3.777, 0.727, 2.313], [0.001, 2.909, 3.854], [1.259, 0.728, 3.858], [2.52, 2.908, 3.85], [3.777, 0.728, 3.854], [1.263, 3.632, 4.366], [-1.258, 3.631, 4.368], [2.521, 1.456, 4.368], [-0.001, 1.455, 4.368], [1.265, 3.631, 5.905], [0.003, 1.452, 5.914], [2.522, 1.451, 5.914], [-1.255, 3.635, 5.913], [1.264, 2.178, 6.421], [2.52, 4.358, 6.421], [2.529, -0.006, 6.414], [3.781, 2.18, 6.432], [1.264, 2.176, 7.974], [2.52, 4.355, 7.969], [2.537, -0.014, 7.95], [3.781, 2.177, 8.008], [1.278, 0.707, 8.451], [2.502, 2.916, 8.505], [0.022, 2.909, 8.508], [3.784, 0.704, 8.51], [1.342, 0.66, 9.899], [-1.324, 2.258, 10.373], [1.184, 3.697, 10.514], [1.19, 0.856, 11.802], [-0.319, 2.959, 12.414], [2.717, 2.96, 12.41], [3.704, 0.695, 13.052], [1.192, 2.266, 14.35], [-1.319, 3.712, 14.536], [3.715, 0.851, 15.753], [2.184, 2.995, 16.417], [0.217, 2.992, 16.423], [1.201, 0.766, 17.084], [-1.321, 2.271, 18.305], [1.202, 3.719, 18.496], [1.201, 0.942, 19.786], [-0.33, 3.036, 20.392], [2.738, 3.036, 20.402]]}}, {"contact_face": "(310)", "contact_strains_percent": [3.5, -4.7], "area_angstrom2": 43.9, "formula": "C162B14Ta28", "electron_barrier_eV": 4.08, "hole_barrier_eV": 1.22, "interface_energy_J_per_m2": 3.95, "k_mesh": [6, 4, 1], "largest_force_eV_per_angstrom": 0.255, "relaxation_settled": true, "thickest_mixed_layer_angstrom": 0.0, "contact_atoms": 42, "contact_atoms_over_3.6_angstrom_from_the_semiconductors": 22, "structure_from_the_learned_potential": {"lattice_angstrom": [[-5.035, 0.0, 0.0], [2.518, -8.722, 0.0], [2.516, -0.912, 34.23]], "species": ["Ta", "Ta", "B", "B", "Ta", "Ta", "Ta", "B", "B", "Ta", "Ta", "Ta", "C", "C", "C", "C", "C", "C", "C", "C", "C", "C", "C", "C", "C", "C", "C", "C", "C", "C", "C", "C", "C", "C", "C", "C", "C", "C", "C", "C", "C", "C", "C", "C", "C", "C", "C", "C", "C", "C", "C", "C", "C", "C", "C", "C", "C", "C", "C", "C", "C", "C", "C", "C", "C", "C", "C", "C", "C", "C", "C", "C", "C", "C", "C", "C", "C", "C", "C", "C", "C", "C", "C", "C", "C", "C", "C", "C", "C", "C", "C", "C", "C", "C", "C", "C", "C", "C", "C", "C", "C", "C", "C", "C", "C", "C", "C", "C", "C", "C", "C", "C", "C", "C", "C", "C", "C", "C", "C", "C", "C", "C", "C", "C", "C", "C", "C", "C", "C", "C", "C", "C", "C", "C", "C", "C", "C", "C", "C", "C", "C", "C", "C", "C", "C", "C", "C", "C", "C", "C", "C", "C", "C", "C", "C", "C", "C", "C", "C", "C", "C", "C", "C", "C", "C", "C", "C", "C", "C", "C", "C", "C", "C", "C", "Ta", "Ta", "Ta", "Ta", "B", "B", "Ta", "Ta", "B", "B", "Ta", "Ta", "Ta", "Ta", "B", "B", "Ta", "Ta", "Ta", "Ta", "B", "B", "Ta", "Ta", "Ta", "Ta", "B", "B", "Ta", "Ta"], "cartesian_positions_angstrom": [[0.006, -8.47, -12.638], [0.008, -5.422, -12.576], [-3.446, -3.475, -12.363], [-1.575, -3.476, -12.364], [0.008, -1.629, -12.305], [-2.512, -7.194, -12.214], [-2.509, -1.864, -10.751], [-1.631, -8.763, -10.772], [1.642, -8.762, -10.769], [-2.511, -4.895, -10.634], [0.007, -3.588, -10.414], [0.003, -7.079, -10.196], [-0.002, -1.251, -10.055], [0.0, -1.415, -8.524], [-2.517, -1.46, -8.51], [-3.76, -3.66, -8.496], [-1.27, -3.66, -8.499], [-2.511, -5.803, -8.484], [-1.242, -7.984, -8.461], [1.244, -7.985, -8.458], [0.001, -5.805, -8.425], [0.002, -2.915, -8.036], [-2.517, -7.261, -8.04], [-2.515, -2.916, -8.003], [-1.269, -0.715, -8.009], [-3.765, -0.714, -8.012], [1.272, -5.097, -7.961], [-1.264, -5.091, -7.958], [0.0, -7.27, -7.925], [-1.26, -0.724, -6.442], [0.008, -2.908, -6.445], [-3.779, -0.724, -6.444], [-2.511, -2.914, -6.433], [-2.517, -7.26, -6.427], [1.264, -5.086, -6.407], [-1.26, -5.082, -6.404], [-0.002, -7.259, -6.387], [-1.253, -2.182, -5.933], [-3.769, -2.179, -5.932], [-2.52, -8.72, -5.929], [0.002, -4.357, -5.908], [-2.522, -0.004, -5.912], [1.265, -6.536, -5.893], [-1.267, -6.537, -5.895], [-2.517, -4.362, -5.896], [-5.032, -0.002, -4.382], [-1.253, -2.18, -4.38], [-3.772, -2.177, -4.379], [-2.516, -0.002, -4.372], [-1.258, -6.544, -4.358], [1.263, -6.548, -4.357], [0.004, -4.35, -4.363], [-2.513, -4.361, -4.359], [0.005, -1.451, -3.855], [1.263, -8.004, -3.849], [0.002, -5.811, -3.853], [-2.513, -1.452, -3.856], [-1.259, -7.999, -3.85], [-2.515, -5.819, -3.847], [-3.77, -3.629, -3.853], [-1.259, -3.63, -3.852], [0.0, -1.454, -2.313], [1.259, -7.995, -2.313], [0.0, -5.814, -2.313], [-2.518, -1.454, -2.313], [-1.259, -7.995, -2.313], [-2.518, -5.814, -2.313], [-3.777, -3.634, -2.313], [-1.259, -3.634, -2.313], [-3.777, -0.727, -1.799], [-2.518, -7.268, -1.799], [1.259, -5.088, -1.799], [-1.259, -0.727, -1.799], [0.0, -7.268, -1.799], [-1.259, -5.088, -1.799], [-2.518, -2.907, -1.799], [0.0, -2.907, -1.799], [-3.777, -0.727, -0.257], [-2.518, -7.268, -0.257], [1.259, -5.088, -0.257], [-1.259, -0.727, -0.257], [0.0, -7.268, -0.257], [-1.259, -5.088, -0.257], [-2.518, -2.907, -0.257], [0.0, -2.907, -0.257], [-2.518, 0.0, 0.257], [-1.259, -6.541, 0.257], [-2.518, -4.361, 0.257], [0.0, 0.0, 0.257], [1.259, -6.541, 0.257], [0.0, -4.361, 0.257], [-1.259, -2.18, 0.257], [-3.777, -2.18, 0.257], [-2.518, 0.0, 1.799], [-1.259, -6.541, 1.799], [-2.518, -4.361, 1.799], [0.0, 0.0, 1.799], [1.259, -6.541, 1.799], [0.0, -4.361, 1.799], [-1.259, -2.18, 1.799], [-3.777, -2.18, 1.799], [1.259, -7.995, 2.313], [0.0, -5.814, 2.313], [-1.259, -3.634, 2.313], [-1.259, -7.995, 2.313], [-2.518, -5.814, 2.313], [-3.777, -3.634, 2.313], [0.0, -1.454, 2.313], [-2.518, -1.454, 2.313], [1.257, -7.989, 3.852], [-0.0, -5.814, 3.85], [-1.263, -3.636, 3.85], [-1.26, -7.994, 3.852], [-2.518, -5.809, 3.851], [-3.782, -3.634, 3.853], [-0.0, -1.452, 3.854], [-2.518, -1.455, 3.851], [1.256, -5.086, 4.364], [-2.517, -7.265, 4.356], [-2.521, -2.91, 4.362], [-3.777, -0.727, 4.363], [-1.256, -5.086, 4.363], [-0.002, -7.268, 4.363], [-0.005, -2.908, 4.361], [-1.262, -0.723, 4.356], [-2.522, -7.273, 5.891], [1.255, -5.087, 5.9], [-1.263, -5.086, 5.898], [-1.259, -0.731, 5.895], [-0.004, -7.273, 5.901], [-3.774, -0.73, 5.9], [-0.001, -2.9, 5.903], [-2.519, -2.906, 5.904], [-5.035, -0.007, 6.406], [1.259, -6.542, 6.397], [-1.265, -6.54, 6.398], [-0.003, -4.352, 6.413], [-2.521, -4.359, 6.416], [-2.516, -0.008, 6.411], [-3.775, -2.18, 6.424], [-1.262, -2.18, 6.424], [1.263, -6.543, 7.933], [-5.036, 0.002, 7.944], [-1.272, -6.549, 7.935], [-0.005, -4.359, 7.954], [-2.515, 0.006, 7.955], [-2.521, -4.366, 7.964], [-1.258, -2.18, 7.977], [-3.777, -2.176, 7.976], [-0.006, -5.825, 8.419], [1.264, -7.991, 8.448], [-1.263, -7.993, 8.448], [-1.264, -3.64, 8.482], [-0.0, -1.445, 8.472], [-2.521, -5.82, 8.464], [-3.78, -3.636, 8.473], [-2.517, -1.445, 8.481], [-0.002, -5.814, 9.966], [1.261, -7.986, 10.001], [-1.267, -7.989, 10.003], [-0.006, -1.445, 10.044], [-1.252, -3.651, 10.05], [-3.792, -3.648, 10.046], [-2.522, -1.45, 10.078], [-2.518, -5.822, 10.067], [-0.003, -7.273, 10.469], [-1.246, -5.104, 10.498], [1.246, -5.103, 10.495], [-2.521, -7.281, 10.526], [-1.25, -0.7, 10.533], [-3.794, -0.703, 10.536], [-0.005, -2.9, 10.547], [-2.52, -2.945, 10.565], [-2.522, -3.089, 12.094], [0.003, -5.972, 12.237], [-2.511, -0.735, 12.463], [-2.514, -8.146, 12.697], [0.006, -2.458, 12.779], [-1.635, -4.284, 12.83], [-3.399, -4.282, 12.834], [-2.511, -5.853, 14.264], [-2.512, -2.695, 14.348], [-4.094, -0.853, 14.413], [-0.933, -0.852, 14.416], [0.005, -7.624, 14.624], [0.004, -4.573, 14.685], [-2.513, -8.039, 16.006], [0.006, -2.327, 16.086], [-0.954, -6.116, 16.286], [0.963, -6.116, 16.285], [-2.513, -1.077, 16.537], [-2.512, -4.171, 16.577], [0.006, -4.568, 17.865], [0.006, -7.583, 17.93], [-3.478, -2.619, 18.138], [-1.548, -2.618, 18.139], [-2.513, -6.371, 18.351], [0.006, -0.666, 18.41], [-2.512, -1.062, 19.697], [-2.511, -4.155, 19.741], [1.564, -7.842, 19.994], [-1.554, -7.842, 19.996], [0.006, -2.908, 20.191], [0.006, -5.918, 20.272]]}, "structure_relaxed_in_r2scan": {"lattice_angstrom": [[-5.035, 0.0, 0.0], [2.518, -8.722, 0.0], [2.518, -0.907, 34.169]], "species": ["Ta", "Ta", "B", "B", "Ta", "Ta", "Ta", "B", "B", "Ta", "Ta", "Ta", "C", "C", "C", "C", "C", "C", "C", "C", "C", "C", "C", "C", "C", "C", "C", "C", "C", "C", "C", "C", "C", "C", "C", "C", "C", "C", "C", "C", "C", "C", "C", "C", "C", "C", "C", "C", "C", "C", "C", "C", "C", "C", "C", "C", "C", "C", "C", "C", "C", "C", "C", "C", "C", "C", "C", "C", "C", "C", "C", "C", "C", "C", "C", "C", "C", "C", "C", "C", "C", "C", "C", "C", "C", "C", "C", "C", "C", "C", "C", "C", "C", "C", "C", "C", "C", "C", "C", "C", "C", "C", "C", "C", "C", "C", "C", "C", "C", "C", "C", "C", "C", "C", "C", "C", "C", "C", "C", "C", "C", "C", "C", "C", "C", "C", "C", "C", "C", "C", "C", "C", "C", "C", "C", "C", "C", "C", "C", "C", "C", "C", "C", "C", "C", "C", "C", "C", "C", "C", "C", "C", "C", "C", "C", "C", "C", "C", "C", "C", "C", "C", "C", "C", "C", "C", "C", "C", "C", "C", "C", "C", "C", "C", "Ta", "Ta", "Ta", "Ta", "B", "B", "Ta", "Ta", "B", "B", "Ta", "Ta", "Ta", "Ta", "B", "B", "Ta", "Ta", "Ta", "Ta", "B", "B", "Ta", "Ta", "Ta", "Ta", "B", "B", "Ta", "Ta"], "cartesian_positions_angstrom": [[0.002, -8.441, -12.638], [0.004, -5.408, -12.551], [-3.474, -3.457, -12.347], [-1.558, -3.457, -12.349], [0.0, -1.58, -12.293], [-2.513, -7.191, -12.164], [-2.52, -1.843, -10.718], [-1.629, -8.708, -10.674], [1.627, -8.716, -10.693], [-2.518, -4.892, -10.676], [0.005, -3.542, -10.384], [0.002, -7.044, -10.236], [0.007, -1.25, -10.043], [-0.002, -1.412, -8.504], [-2.52, -1.462, -8.504], [-3.755, -3.658, -8.487], [-1.281, -3.658, -8.488], [-2.52, -5.792, -8.51], [-1.255, -7.991, -8.456], [1.25, -7.991, -8.454], [-0.001, -5.791, -8.423], [-0.001, -2.902, -8.024], [-2.52, -7.253, -8.052], [-2.518, -2.912, -7.99], [-1.279, -0.718, -7.992], [-3.761, -0.718, -7.993], [1.264, -5.093, -7.961], [-1.266, -5.093, -7.962], [-0.002, -7.266, -7.956], [-1.259, -0.721, -6.429], [-0.003, -2.904, -6.437], [-3.78, -0.719, -6.431], [-2.521, -2.906, -6.428], [-2.518, -7.265, -6.435], [1.262, -5.082, -6.409], [-1.261, -5.081, -6.408], [-0.001, -7.262, -6.39], [-1.261, -2.178, -5.923], [-3.78, -2.176, -5.925], [-2.52, -8.715, -5.917], [0.001, -4.356, -5.911], [-2.52, 0.002, -5.915], [1.264, -6.537, -5.914], [-1.265, -6.536, -5.914], [-2.518, -4.354, -5.902], [-5.035, 0.006, -4.366], [-1.26, -2.179, -4.372], [-3.78, -2.178, -4.373], [-2.516, 0.002, -4.368], [-1.259, -6.54, -4.367], [1.263, -6.537, -4.367], [0.0, -4.356, -4.366], [-2.518, -4.358, -4.363], [-0.002, -1.45, -3.859], [1.258, -7.989, -3.855], [0.001, -5.813, -3.856], [-2.52, -1.451, -3.859], [-1.257, -7.991, -3.855], [-2.515, -5.812, -3.852], [-3.777, -3.63, -3.854], [-1.259, -3.632, -3.854], [0.0, -1.454, -2.313], [1.259, -7.995, -2.313], [0.0, -5.814, -2.313], [-2.518, -1.454, -2.313], [-1.259, -7.995, -2.313], [-2.518, -5.814, -2.313], [-3.777, -3.634, -2.313], [-1.259, -3.634, -2.313], [-3.777, -0.727, -1.799], [-2.518, -7.268, -1.799], [1.259, -5.088, -1.799], [-1.259, -0.727, -1.799], [0.0, -7.268, -1.799], [-1.259, -5.088, -1.799], [-2.518, -2.907, -1.799], [0.0, -2.907, -1.799], [-3.777, -0.727, -0.257], [-2.518, -7.268, -0.257], [1.259, -5.088, -0.257], [-1.259, -0.727, -0.257], [0.0, -7.268, -0.257], [-1.259, -5.088, -0.257], [-2.518, -2.907, -0.257], [0.0, -2.907, -0.257], [-2.518, 0.0, 0.257], [-1.259, -6.541, 0.257], [-2.518, -4.361, 0.257], [0.0, 0.0, 0.257], [1.259, -6.541, 0.257], [0.0, -4.361, 0.257], [-1.259, -2.18, 0.257], [-3.777, -2.18, 0.257], [-2.518, 0.0, 1.799], [-1.259, -6.541, 1.799], [-2.518, -4.361, 1.799], [0.0, 0.0, 1.799], [1.259, -6.541, 1.799], [0.0, -4.361, 1.799], [-1.259, -2.18, 1.799], [-3.777, -2.18, 1.799], [1.259, -7.995, 2.313], [0.0, -5.814, 2.313], [-1.259, -3.634, 2.313], [-1.259, -7.995, 2.313], [-2.518, -5.814, 2.313], [-3.777, -3.634, 2.313], [0.0, -1.454, 2.313], [-2.518, -1.454, 2.313], [1.257, -7.996, 3.854], [-0.001, -5.813, 3.855], [-1.256, -3.636, 3.855], [-1.26, -7.996, 3.854], [-2.518, -5.815, 3.855], [-3.776, -3.639, 3.856], [0.0, -1.457, 3.855], [-2.516, -1.462, 3.854], [1.259, -5.09, 4.373], [-2.519, -7.269, 4.368], [-2.517, -2.914, 4.371], [-3.774, -0.731, 4.362], [-1.26, -5.088, 4.37], [-0.002, -7.268, 4.366], [0.003, -2.91, 4.369], [-1.26, -0.73, 4.364], [-2.517, -7.276, 5.909], [1.262, -5.091, 5.916], [-1.258, -5.089, 5.913], [-1.261, -0.734, 5.906], [0.001, -7.272, 5.91], [-3.78, -0.731, 5.904], [-0.002, -2.906, 5.915], [-2.52, -2.905, 5.917], [-5.039, -0.009, 6.421], [1.262, -6.546, 6.418], [-1.26, -6.544, 6.414], [0.002, -4.361, 6.422], [-2.516, -4.361, 6.425], [-2.52, -0.008, 6.417], [-3.778, -2.18, 6.431], [-1.26, -2.183, 6.434], [1.265, -6.546, 7.966], [-5.034, 0.002, 7.96], [-1.264, -6.542, 7.962], [0.002, -4.362, 7.969], [-2.52, -0.001, 7.962], [-2.519, -4.365, 7.976], [-1.257, -2.184, 7.985], [-3.777, -2.182, 7.982], [0.001, -5.82, 8.442], [1.259, -7.999, 8.465], [-1.259, -7.993, 8.465], [-1.259, -3.641, 8.486], [0.0, -1.447, 8.482], [-2.518, -5.817, 8.487], [-3.775, -3.638, 8.488], [-2.517, -1.453, 8.488], [0.001, -5.817, 10.008], [1.267, -7.989, 10.02], [-1.267, -7.988, 10.019], [0.0, -1.448, 10.044], [-1.243, -3.642, 10.05], [-3.792, -3.642, 10.051], [-2.518, -1.458, 10.075], [-2.516, -5.826, 10.104], [-0.0, -7.29, 10.48], [-1.25, -5.092, 10.505], [1.252, -5.092, 10.505], [-2.517, -7.286, 10.567], [-1.238, -0.705, 10.541], [-3.798, -0.704, 10.54], [0.0, -2.899, 10.556], [-2.518, -2.944, 10.56], [-2.528, -3.089, 12.101], [0.002, -6.0, 12.285], [-2.52, -0.788, 12.439], [-2.513, -8.148, 12.74], [0.008, -2.486, 12.765], [-1.623, -4.329, 12.774], [-3.406, -4.335, 12.761], [-2.519, -5.857, 14.235], [-2.513, -2.742, 14.353], [-4.075, -0.867, 14.405], [-0.954, -0.867, 14.407], [-0.0, -7.637, 14.611], [0.002, -4.602, 14.702], [-2.519, -8.051, 15.985], [0.001, -2.346, 16.06], [-0.986, -6.121, 16.26], [0.987, -6.121, 16.258], [-2.516, -1.11, 16.532], [-2.519, -4.176, 16.583], [0.001, -4.573, 17.85], [0.003, -7.567, 17.876], [-3.518, -2.616, 18.116], [-1.513, -2.615, 18.116], [-2.516, -6.386, 18.353], [0.003, -0.658, 18.381], [-2.511, -1.053, 19.649], [-2.515, -4.121, 19.701], [1.535, -7.832, 19.974], [-1.528, -7.832, 19.972], [0.003, -2.884, 20.171], [0.006, -5.904, 20.247]]}}], "notes_on_the_results": {"notes": ["the search could add or remove atoms at the chemical potentials given, as if from a reservoir, and the interface energy includes what that gained; had the two crystals been their only source, with pure elements left over, the same cells would give 3.51 J/m², or less if those elements reacted in turn"]}, "run_times": ["structure search with the learned potential PET-MAD, 5 runs (94 to 220 atoms): 748 to 1,272 s each on 16 vCPUs (AMD EPYC, Intel Xeon).", "r²SCAN relaxation in our DFT code, 2 runs (94 to 204 atoms): 569 to 867 s each on 16 vCPUs (Intel Xeon).", "r²SCAN single point in our DFT code (94 atoms): 112 s on 16 vCPUs (AMD EPYC).", "r²SCAN single point in our DFT code (204 atoms): 142 s on 16 vCPUs (Intel Xeon)."]}